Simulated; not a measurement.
{"formula": "Ta2WCo9", "space_group": "P4/mmm", "property": "magnetocrystalline anisotropy and orbital moments", "method": {"name": "r²SCAN with spin–orbit coupling, in the projected form, by second variation, summed by tetrahedra, without the spins' canting", "program": "dft", "known_error": "On 20 ferromagnetic metals in our tests, given their measured structures and orders, it had the measured easy direction for 16 and the anisotropy constant within a factor of two for 10, but another order can reverse its sign. r²SCAN has no unique form for spins that can tilt. On 60 random magnets with small cells, in the DFT code but with smearing, older PAW data and coarser k-meshes, the spin–orbit part in its multicollinear form, which we trust less, differed from the projected form's by a median of 21%, and had the other sign for 6."}, "notes": ["With so heavy an element, second variation can be a third off a self-consistent result.", "The anisotropy is for 0 K, and includes the dipolar energy. We haven't tested the orbital moments against measurements.", "An element's sites are numbered as they come in the structure.", "The remaining notes are on the crystal's structure and ground state.", "r²SCAN puts the magnetic metals Cr, Fe and Co too low in energy beside many of their compounds, so one that has been made can seem unstable, most of all where that element is among its competing phases.", "r²SCAN can give a metal moments that are too large, or that the real one lacks, and can choose the wrong order."], "caution": "Some of these results are doubtful; see the notes after them.", "values": {"anisotropy_constant_MJ_per_m3": -0.037, "anisotropy_energy_meV_per_magnetic_atom": -0.0036, "easy_plane_at_right_angles_to": "c", "direction_is_clear_of_the_k_point_error": false, "spin_magnetisation_T": 0.38, "orbital_moments_μB": {"spins along c": {"Ta": -0.006, "W": 0.006, "Co1": 0.024, "Co2": 0.033, "Co3": 0.035, "Co4": 0.022}, "spins along a": {"Ta": -0.007, "W": 0.007, "Co1": 0.024, "Co2": 0.036, "Co3": 0.027, "Co4": 0.023}}}, "structure": {"cell": {"a": 3.6, "c": 10.798}, "sites": [["Ta", "2g", 0, 0, 0.3324], ["W", "1a", 0, 0, 0], ["Co", "1c", 0.5, 0.5, 0], ["Co", "2e", 0, 0.5, 0.5], ["Co", "2h", 0.5, 0.5, 0.3307], ["Co", "4i", 0, 0.5, 0.1614]], "relaxed_in": "r²SCAN", "starting_structure": "a calculated one from the Alexandria database"}, "ground_state": {"method": "r²SCAN", "program": "dft", "energy_above_hull_meV_per_atom": 59, "magnetic_order": "ferromagnetic"}, "notes_on_the_results": {"notes": ["Spin–orbit coupling is added to the collinear state by second variation. In r²SCAN the spin moments within atomic spheres are Ta −0.25, W −0.26, Co1 0.69, Co2 0.84, Co3 0.75, Co4 0.65 μB.", "The spins come out lying in the plane at right angles to c. Along c they cost 0.0036 meV per magnetic atom more, so K = −0.0366 MJ/m³, to within about 0.0270 from the k-points and how they are summed. K is too near its error, so which direction is easier isn't settled.", "In meV per magnetic atom, the energy along a less that along c is made of −0.0062 from spin–orbit coupling in second variation with smearing, +0.0027 from removing the smearing and +0.0000 from the dipolar fields between the atoms (without a sample's shape). Half the change in each element's spin–orbit energy is Ta −0.0101, W −0.0007, Co +0.0044. That splits what two elements cause together equally between them, and would add up to the first part if second order were exact.", "Orbital moments are means over a site's atoms, projected on orthogonalised (Löwdin) atomic orbitals, in second variation, and positive where parallel to the atom's spin.", "The anisotropy field 2|K|/M would be 0.243 T, but no field, magnetic hardness or energy product is given as a value, since K's sign isn't settled.", "The dipolar part is summed over the spin density of the run without spin–orbit coupling. It leaves out each atom's field on itself, taking an atom to be all the points that lie nearest to it.", "In its projected form, r²SCAN sees the spin density only along the direction that is being tested, so a tilt of the spins away from that direction has no exchange field. Symmetry lets the spins cant when they lie along some of these directions. The projected form leaves out the energy of that canting, which can exceed the whole anisotropy, and reverse its sign.", "The finest k-mesh has 7,776 points. The directions' energies are summed on it by tetrahedra, which have no smearing but converge more slowly with the k-mesh. The density, the spin and orbital moments and the elements' shares have a Gaussian smearing of 0.1 eV. The PAW data and the cutoff, of 561 eV, are the defaults of the DFT code."]}, "run_times": {"this_property": ["r²SCAN single point (12 atoms, 288 k-points, spin-polarised): 30 s on 4 vCPUs (Intel Xeon).", "NumPy and SciPy, dipolar sum over the spin density: 7 s on 4 vCPUs (Intel Xeon).", "r²SCAN single point with force-theorem magnetic anisotropy, continued from the converged state, 2 runs (12 atoms, 288 k-points, spin-polarised): 4.8 min (2,304-point k-mesh for the non-self-consistent bands) and 10 min (7,776-point k-mesh for the non-self-consistent bands) on 4 vCPUs (Intel Xeon).", "Together these used 61 vCPU-minutes."]}}